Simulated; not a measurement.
{"formula": "YAgBi2S5", "space_group": "Cmc2_1", "property": "infrared spectrum", "method": {"name": "r²SCAN+rVV10, from the harmonic vibrations at Γ and the Born charges, with the response to a field in r²SCAN", "program": "dft", "known_error": "In our tests of r²SCAN on 200 measured infrared and Raman lines of 41 crystals, half of the frequencies were within 1.6% and nine in ten within 7%, soft ones worst, but no intensity was compared with a measurement."}, "notes": ["By symmetry, the optical modes are 9A2, seen in Raman spectra alone; and 17A1 + 8B1 + 17B2, seen in both Raman and infrared spectra.", "Only a few kinds of bond are examined in naming a mode's motion, so it may also stretch others.", "The lines are at their harmonic, transverse frequencies. Stability away from Γ wasn't calculated. Intensities are areas, averaged over directions and for a mole of the formula as it's written. A relative one has the largest as 100, and is null where symmetry forbids the line. Brackets give the direction of the field that is absorbed. Only the main shares of the kinetic energy are given.", "r²SCAN can greatly overstate the polar distortion of a salt of Pb or Bi, and the frequencies and the static permittivity may then be well off.", "The remaining notes are on the crystal's structure and ground state.", "The ground state's two gaps alone don't show whether spin–orbit coupling has inverted the bands.", "r²SCAN+rVV10 puts Cu's and Ag's filled d levels too high, so such a compound's gap is typically 0.6 to 1.1 eV too narrow, and can close.", "With spin–orbit coupling a gap in r²SCAN+rVV10 is usually too narrow, unless the bands are inverted, so it needn't be nearer the real one than the gap without."], "caution": "Some of these results are doubtful; see the notes after them.", "structure": {"cell": {"a": 4.001, "b": 17.246, "c": 12.739}, "sites": [["Ag", "4a", 0, 0.0488, 0], ["Y", "4a", 0, 0.2949, 0.4636], ["Bi", "4a", 0, 0.3635, 0.7813], ["Bi", "4a", 0, 0.3932, 0.1983], ["S", "4a", 0, -0.0064, 0.1751], ["S", "4a", 0, 0.1368, 0.4231], ["S", "4a", 0, 0.1953, 0.1046], ["S", "4a", 0, 0.2141, 0.8092], ["S", "4a", 0, 0.4433, 0.3885]], "relaxed_in": "r²SCAN+rVV10", "starting_structure": "a calculated one from the Alexandria database"}, "values": {"infrared_active_lines": 42, "strongest_line_cm-1": 174, "its_intensity_km_per_mol": 1801, "total_intensity_km_per_mol": 4572, "highest_polar_longitudinal_frequency_cm-1": 334, "lines": [{"frequency_cm-1": 11, "symmetry": "A2", "relative_intensity": null, "raman_active": true, "kinetic_energy": "Bi 79%"}, {"frequency_cm-1": 15, "symmetry": "A1 (∥ c)", "relative_intensity": 0, "raman_active": true, "kinetic_energy": "Ag 88%"}, {"frequency_cm-1": 21, "symmetry": "B2 (∥ b)", "relative_intensity": 1, "raman_active": true, "kinetic_energy": "Ag 81%"}, {"frequency_cm-1": 23, "symmetry": "B1 (∥ a)", "relative_intensity": 0, "raman_active": true, "kinetic_energy": "Bi 94%"}, {"frequency_cm-1": 27, "symmetry": "A2", "relative_intensity": null, "raman_active": true, "kinetic_energy": "Bi 83%"}, {"frequency_cm-1": 38, "symmetry": "A1 (∥ c)", "relative_intensity": 0, "raman_active": true, "kinetic_energy": "Bi 79%, S 15%"}, {"frequency_cm-1": 41, "symmetry": "B1 (∥ a)", "relative_intensity": 5, "raman_active": true, "kinetic_energy": "Ag 47%, Bi 35%"}, {"frequency_cm-1": 44, "symmetry": "A1 (∥ c)", "relative_intensity": 0, "raman_active": true, "kinetic_energy": "Bi 61%, S 19%"}, {"frequency_cm-1": 50, "symmetry": "A2", "relative_intensity": null, "raman_active": true, "kinetic_energy": "Ag 63%, Bi 25%"}, {"frequency_cm-1": 52, "symmetry": "B2 (∥ b)", "relative_intensity": 0, "raman_active": true, "kinetic_energy": "Bi 81%"}, {"frequency_cm-1": 65, "symmetry": "B1 (∥ a)", "relative_intensity": 6, "raman_active": true, "kinetic_energy": "Y 41%, S 28%, Ag 25%"}, {"frequency_cm-1": 66, "symmetry": "B2 (∥ b)", "relative_intensity": 0, "raman_active": true, "kinetic_energy": "Bi 68%, Ag 19%"}, {"frequency_cm-1": 72, "symmetry": "B2 (∥ b)", "relative_intensity": 0, "raman_active": true, "kinetic_energy": "Bi 70%, Y 16%"}, {"frequency_cm-1": 75, "symmetry": "A1 (∥ c)", "relative_intensity": 0, "raman_active": true, "kinetic_energy": "Bi 77%"}, {"frequency_cm-1": 79, "symmetry": "A1 (∥ c)", "relative_intensity": 1, "raman_active": true, "kinetic_energy": "Y 42%, S 34%, Bi 18%"}, {"frequency_cm-1": 83, "symmetry": "B2 (∥ b)", "relative_intensity": 7, "raman_active": true, "kinetic_energy": "Bi 37%, Y 35%, S 27%"}, {"frequency_cm-1": 85, "symmetry": "A2", "relative_intensity": null, "raman_active": true, "kinetic_energy": "Y 68%, S 23%"}, {"frequency_cm-1": 96, "symmetry": "B2 (∥ b)", "relative_intensity": 0, "raman_active": true, "kinetic_energy": "Ag 65%, S 19%, Bi 15%"}, {"frequency_cm-1": 102, "symmetry": "A1 (∥ c)", "relative_intensity": 0, "raman_active": true, "kinetic_energy": "Ag 52%, Bi 29%, S 15%"}, {"frequency_cm-1": 125, "symmetry": "B2 (∥ b)", "relative_intensity": 1, "raman_active": true, "kinetic_energy": "S 53%, Y 29%, Bi 17%"}, {"frequency_cm-1": 129, "symmetry": "A1 (∥ c)", "relative_intensity": 5, "raman_active": true, "kinetic_energy": "Bi 34%, S 34%, Y 30%"}, {"frequency_cm-1": 138, "symmetry": "A1 (∥ c)", "relative_intensity": 0, "raman_active": true, "kinetic_energy": "S 85%", "motion": "stretches Ag–S"}, {"frequency_cm-1": 145, "symmetry": "B2 (∥ b)", "relative_intensity": 4, "raman_active": true, "kinetic_energy": "S 68%, Y 24%"}, {"frequency_cm-1": 172, "symmetry": "A2", "relative_intensity": null, "raman_active": true, "kinetic_energy": "S 95%", "motion": "stretches Bi–S"}, {"frequency_cm-1": 174, "symmetry": "B1 (∥ a)", "relative_intensity": 100, "raman_active": true, "kinetic_energy": "S 73%, Y 22%", "motion": "stretches Bi–S"}, {"frequency_cm-1": 190, "symmetry": "B2 (∥ b)", "relative_intensity": 6, "raman_active": true, "kinetic_energy": "S 88%"}, {"frequency_cm-1": 197, "symmetry": "A1 (∥ c)", "relative_intensity": 1, "raman_active": true, "kinetic_energy": "S 86%"}, {"frequency_cm-1": 203, "symmetry": "B1 (∥ a)", "relative_intensity": 0, "raman_active": true, "kinetic_energy": "S 91%", "motion": "stretches Bi–S"}, {"frequency_cm-1": 204, "symmetry": "A2", "relative_intensity": null, "raman_active": true, "kinetic_energy": "S 86%", "motion": "stretches Bi–S"}, {"frequency_cm-1": 219, "symmetry": "A1 (∥ c)", "relative_intensity": 26, "raman_active": true, "kinetic_energy": "S 72%, Y 19%"}, {"frequency_cm-1": 221, "symmetry": "B2 (∥ b)", "relative_intensity": 33, "raman_active": true, "kinetic_energy": "S 60%, Y 38%"}, {"frequency_cm-1": 224, "symmetry": "B1 (∥ a)", "relative_intensity": 0, "raman_active": true, "kinetic_energy": "S 88%", "motion": "stretches Bi–S"}, {"frequency_cm-1": 225, "symmetry": "A2", "relative_intensity": null, "raman_active": true, "kinetic_energy": "S 99%", "motion": "stretches Bi–S"}, {"frequency_cm-1": 225, "symmetry": "A1 (∥ c)", "relative_intensity": 0, "raman_active": true, "kinetic_energy": "S 66%, Y 31%"}, {"frequency_cm-1": 229, "symmetry": "B1 (∥ a)", "relative_intensity": 9, "raman_active": true, "kinetic_energy": "S 95%"}, {"frequency_cm-1": 230, "symmetry": "A2", "relative_intensity": null, "raman_active": true, "kinetic_energy": "S 83%, Y 15%"}, {"frequency_cm-1": 233, "symmetry": "B2 (∥ b)", "relative_intensity": 4, "raman_active": true, "kinetic_energy": "S 89%"}, {"frequency_cm-1": 237, "symmetry": "A1 (∥ c)", "relative_intensity": 19, "raman_active": true, "kinetic_energy": "S 75%, Y 21%"}, {"frequency_cm-1": 245, "symmetry": "B2 (∥ b)", "relative_intensity": 0, "raman_active": true, "kinetic_energy": "S 87%", "motion": "stretches Bi–S"}, {"frequency_cm-1": 252, "symmetry": "A1 (∥ c)", "relative_intensity": 0, "raman_active": true, "kinetic_energy": "S 87%", "motion": "stretches Bi–S"}, {"frequency_cm-1": 262, "symmetry": "B2 (∥ b)", "relative_intensity": 2, "raman_active": true, "kinetic_energy": "S 95%", "motion": "stretches Bi–S"}, {"frequency_cm-1": 269, "symmetry": "A1 (∥ c)", "relative_intensity": 2, "raman_active": true, "kinetic_energy": "S 97%", "motion": "stretches Bi–S"}, {"frequency_cm-1": 272, "symmetry": "A2", "relative_intensity": null, "raman_active": true, "kinetic_energy": "S 88%", "motion": "stretches Ag–S"}, {"frequency_cm-1": 274, "symmetry": "B1 (∥ a)", "relative_intensity": 0, "raman_active": true, "kinetic_energy": "S 88%", "motion": "stretches Ag–S"}, {"frequency_cm-1": 282, "symmetry": "B2 (∥ b)", "relative_intensity": 1, "raman_active": true, "kinetic_energy": "S 84%"}, {"frequency_cm-1": 288, "symmetry": "A1 (∥ c)", "relative_intensity": 4, "raman_active": true, "kinetic_energy": "S 89%", "motion": "stretches Bi–S and Ag–S"}, {"frequency_cm-1": 299, "symmetry": "B2 (∥ b)", "relative_intensity": 6, "raman_active": true, "kinetic_energy": "S 89%", "motion": "stretches Bi–S and Ag–S"}, {"frequency_cm-1": 301, "symmetry": "A1 (∥ c)", "relative_intensity": 1, "raman_active": true, "kinetic_energy": "S 95%", "motion": "stretches Bi–S"}, {"frequency_cm-1": 308, "symmetry": "B2 (∥ b)", "relative_intensity": 2, "raman_active": true, "kinetic_energy": "S 90%", "motion": "stretches Bi–S"}, {"frequency_cm-1": 329, "symmetry": "B2 (∥ b)", "relative_intensity": 0, "raman_active": true, "kinetic_energy": "S 91%", "motion": "stretches Bi–S"}, {"frequency_cm-1": 330, "symmetry": "A1 (∥ c)", "relative_intensity": 2, "raman_active": true, "kinetic_energy": "S 95%", "motion": "stretches Bi–S"}]}, "ground_state": {"method": "r²SCAN+rVV10", "program": "dft", "energy_above_hull_meV_per_atom": 62, "magnetic_order": "none"}, "notes_on_the_results": {"notes": ["The Born charges, as means over directions and each element's atoms, are 0.88 for Ag, 3.62 for Y, 4.27 for Bi and −2.61 for S. A line's dipole needn't follow from the mean Born charges, since their principal values run from 0.68 to 1.24 for Ag, from 2.84 to 4.20 for Y, from 2.65 to 5.61 for Bi and from −4.16 to −0.87 for S.", "The lowest vibration at Γ, at 11 cm⁻¹, is too near zero to tell whether the crystal would distort.", "Spin–orbit coupling may invert the bands, and these values, which leave it out, could then be far off.", "The remaining notes are on the crystal's structure and ground state.", "The crystal's relaxation moved far from the starting structure."]}, "run_times": {"this_property": ["r²SCAN+rVV10 finite-difference Γ-point phonons with their ground state, 2 runs (18 atoms): 8.8 min (81 k-points) and 17 min (192 k-points) on 16 vCPUs (Intel Xeon).", "r²SCAN DFPT permittivity and Born charges with their ground state (18 atoms, 81 k-points, 300-point k-mesh for the density and further k-points of its own for the field's response): 3.4 min on 16 vCPUs (Intel Xeon).", "Together these used 7.7 vCPU-hours."]}}